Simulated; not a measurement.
{"formula": "LaTiGe", "space_group": "P4/nmm", "property": "magnetic ground state among collinear orders", "method": {"name": "r²SCAN", "program": "dft", "known_error": "On metals with no moment on V to Ni or in an f shell in our tests, it told rightly whether a magnet has a net moment or is an antiferromagnet in 4 of 7, gave moments to 7 of 18 that have no magnetic order, and made weak magnets' moments several times too large."}, "notes": ["The moments are spins alone, and a site's is that within a sphere whose radius is about 0.4 of its atom's shortest bond.", "r²SCAN can give a metal moments that are too large, or that the real one lacks, and can choose the wrong order."], "caution": "Some of these results are doubtful; see the notes after them.", "values": {"magnetic_order": "antiferromagnetic", "kind_of_order_is_decided_in_this_method": true, "net_moment_μB_per_formula_unit": 0.0, "site_moments_μB": {"La": [0.24, -0.24, 0.0], "Ti": [0.89, -0.89], "Ge": [0.07, -0.07, 0.0]}, "list_of_orders": [{"order": "parallel spins", "energy_meV_per_magnetic_atom": 0}, {"order": "spins opposed in half of the Ti–Ti pairs at 2.93 Å and none at 8.32 Å (0.7 μB on Ti)", "energy_meV_per_magnetic_atom": 23}, {"order": "spins opposed in none of the Ti–Ti pairs at 2.93 Å and half at 8.32 Å", "energy_meV_per_magnetic_atom": 43}, {"order": "spins opposed in none of the Ti–Ti pairs at 2.93 Å and all at 8.32 Å", "energy_meV_per_magnetic_atom": 43}, {"order": "the ground state's order (spins opposed in 1/4 of the Ti–Ti pairs at 2.93 Å and none at 8.32 Å)", "energy_meV_per_magnetic_atom": 53}]}, "structure": {"origin_choice": 2, "cell": {"a": 4.154, "c": 8.29}, "sites": [["La", "2c", 0.25, 0.25, 0.3487], ["Ti", "2a", 0.75, 0.25, 0], ["Ge", "2c", 0.25, 0.25, 0.7881]], "relaxed_in": "r²SCAN", "starting_structure": "a calculated one from the Materials Project"}, "ground_state": {"method": "r²SCAN", "program": "dft", "energy_above_hull_meV_per_atom": 6}, "notes_on_the_results": {"notes": ["By their coarse meshes of k-points, the list's energies can be several meV off.", "Spins are opposed in 1/4 of the Ti–Ti pairs at 2.94 Å and in half at 4.15 Å. The spins form (110) layers 2.9 Å apart, two up and two down.", "This is the lowest state found from 11 collinear starts. The list's distances and energies, per Ti, are from rougher runs with fewer k-points, on the structure relaxed from parallel spins. With the two compared states relaxed and with the full k-points, this state lies 30 meV per Ti below parallel spins. The list leaves out further states, from +99 up.", "In its magnetic order, a distortion shifts atoms by up to 0.04 Å, which is averaged out in the structure that is given."]}}